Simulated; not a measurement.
{"formula": "BiSiTe3", "space_group": "P-31m", "property": "Seebeck coefficient against doping and temperature", "of": {"carriers": "electrons"}, "method": {"name": "Boltzmann equation at a constant relaxation time, on HSE06's bands with spin–orbit coupling, as our own script fitted them to its levels and r²SCAN's", "program": "The DFT code and BoltzTraP2 26.3.1", "known_error": "In our tests on 16 doped crystals with gaps under 1 eV in r²SCAN, it missed 66 measured coefficients by 20 μV/K in the median, and nine in ten by under 70."}, "notes": ["BoltzTraP2 interpolated the bands from 92 k-points that symmetry leaves distinct, and misses further points near the edges by about 2 meV.", "The undoped values hang on the gap, and the coefficient above all on the assumption that electrons and holes have the same relaxation time. At 300 K they hold only for a perfect crystal, since a real one's defects can outnumber so few carriers.", "Each mass is that of one parabolic band with as many electrons and the same conductivity or Seebeck coefficient. Those are of the electrons alone, and count the undoped crystal's own among them.", "The values without an axis are for grains of all orientations side by side.", "While one sign of carrier conducts, the coefficient depends on how the relaxation time changes with energy, and not on its length. The second set of values has scattering in proportion to the density of states, which in doped crystals missed measurements by more, nearly always falling short, and sometimes had the wrong sign.", "Doping only moves the Fermi level in the static crystal's bands, which is crude at 10²¹ per cm³. Phonon drag and polarons are left out, and whether the crystal can be so doped or so heated isn't calculated.", "The remaining notes are on the crystal's structure and ground state.", "The ground state's two gaps alone don't show whether spin–orbit coupling has inverted the bands.", "Without spin–orbit coupling, the gap in r²SCAN+rVV10 of a compound of Pb, Bi or Po can be far wider than the real one, as it is in PbTe and Bi₂Te₃.", "With spin–orbit coupling a gap in r²SCAN+rVV10 is usually too narrow, unless the bands are inverted, so it needn't be nearer the real one than the gap without."], "caution": "Some of these results are doubtful; see the notes after them.", "structure": {"cell": {"a": 7.294, "c": 7.306}, "sites": [["Bi", "2c", "1/3", "2/3", 0], ["Si", "2e", 0, 0, 0.1584], ["Te", "6k", 0.3265, 0, 0.2725]], "relaxed_in": "r²SCAN+rVV10", "starting_structure": "a calculated one, made by putting other elements into a structure from the Materials Project or the Crystallography Open Database and relaxing it with the learned potential PET-OMat"}, "values": {"net_doping_per_cm3": [1e+18, 1e+19, 1e+20, 1e+21], "seebeck_coefficient_microvolt_per_K": {"300 K": [-255, -103, -41, null], "600 K": [-315, -188, -90, null], "900 K": [-141, -237, -142, null]}, "seebeck_coefficient_with_scattering_by_density_of_states_microvolt_per_K": {"300 K": [-189, -45, 10, null], "600 K": [-262, -104, 7, null], "900 K": [-201, -150, -16, null]}, "seebeck_coefficient_by_axis_microvolt_per_K": {"a": {"300 K": [-256, -103, -41, null], "600 K": [-328, -188, -89, null], "900 K": [-190, -242, -137, null]}, "c": {"300 K": [-251, -97, -33, null], "600 K": [-182, -180, -105, null], "900 K": [149, -177, -201, null]}}, "conductivity_over_relaxation_time_1e18_per_ohm_m_s": {"300 K": [0.2, 1.7, 9.0, null], "600 K": [0.18, 1.4, 8.4, null], "900 K": [0.5, 1.2, 7.4, null]}, "conductivity_over_relaxation_time_by_axis_1e18_per_ohm_m_s": {"a": {"300 K": [0.28, 2.3, 13, null], "600 K": [0.25, 1.9, 12, null], "900 K": [0.64, 1.6, 10, null]}, "c": {"300 K": [0.049, 0.39, 1.8, null], "600 K": [0.049, 0.32, 1.8, null], "900 K": [0.22, 0.31, 1.9, null]}}, "undoped_seebeck_coefficient_microvolt_per_K": {"300 K": -304, "600 K": -168, "900 K": -94}, "undoped_seebeck_coefficient_with_scattering_by_density_of_states_microvolt_per_K": {"300 K": -468, "600 K": -283, "900 K": -199}, "undoped_seebeck_coefficient_by_axis_microvolt_per_K": {"a": {"300 K": -412, "600 K": -240, "900 K": -153}, "c": {"300 K": 258, "600 K": 212, "900 K": 206}}, "undoped_conductivity_over_relaxation_time_1e18_per_ohm_m_s": {"300 K": 0.00099, "600 K": 0.08, "900 K": 0.47}, "undoped_conductivity_over_relaxation_time_by_axis_1e18_per_ohm_m_s": {"a": {"300 K": 0.0012, "600 K": 0.1, "900 K": 0.58}, "c": {"300 K": 0.00048, "600 K": 0.038, "900 K": 0.23}}, "undoped_carriers_of_each_sign_per_cm3": {"300 K": 3400000000000000.0, "600 K": 3.7e+17, "900 K": 2.8e+18}, "fermi_level_above_the_conduction_band_bottom_eV": {"300 K": [-0.01, 0.09, 0.29, null], "600 K": [-0.08, 0.05, 0.27, null], "900 K": [-0.11, -0.01, 0.22, null]}, "conductivity_mass_in_electron_masses": {"300 K": [0.14, 0.17, 0.31, null], "600 K": [0.18, 0.2, 0.34, null], "900 K": [0.25, 0.26, 0.38, null]}, "seebeck_mass_in_electron_masses": {"300 K": [0.15, 0.17, 0.29, null], "600 K": [0.18, 0.2, 0.34, null], "900 K": [0.25, 0.26, 0.41, null]}, "highest_power_factor_over_relaxation_time_1e10_W_per_m_K2_s": {"300 K": 6.0, "600 K": 16, "900 K": 25}, "doping_at_that_power_factor_per_cm3": {"300 K": 6e+20, "600 K": 7e+20, "900 K": 6e+20}, "seebeck_coefficient_at_that_power_factor_microvolt_per_K": {"300 K": -47, "600 K": -72, "900 K": -96}, "with_a_coefficient_of_at_least_100_microvolt_per_K": {"highest_power_factor_over_relaxation_time_1e10_W_per_m_K2_s": {"300 K": 1.8, "600 K": 6.0, "900 K": 24}, "doping_at_that_power_factor_per_cm3": {"300 K": 6e+18, "600 K": 6e+19, "900 K": 5e+20}, "seebeck_coefficient_at_that_power_factor_microvolt_per_K": {"300 K": -133, "600 K": -101, "900 K": -101}}, "gap_of_these_bands_eV": 0.34}, "ground_state": {"method": "r²SCAN+rVV10", "program": "dft", "energy_above_hull_meV_per_atom": 0, "magnetic_order": "none"}, "notes_on_the_results": {"notes": ["The bands are r²SCAN's, corrected by a fit to HSE06's own levels at 34 k-points. Near the edges the fit misses a point that is left out of it by about 2 meV, on average.", "The bands have a gap of 0.34 eV, against a gap of 0.25 eV in r²SCAN with spin–orbit coupling. HSE06 was made self-consistent on a thin k-mesh, which can widen a narrow gap by about 0.05 eV.", "Within 0.3 eV of their bottom, the conduction bands have minima at A (one valley). Valleys with a barrier of under 15 meV between them count as one.", "The undoped crystal's own electrons and holes change the coefficient by 10 μV/K or more up to 10¹⁸ per cm³ at 600 K and up to 10¹⁹ at 900 K, and the second set's often at heavier doping and lower temperature too. Those values hang on the gap, and on giving electrons and holes the same relaxation time.", "A null Seebeck coefficient at one doping is where the Fermi level would lie over 0.5 eV beyond the gap, which wasn't calculated.", "The highest power factor is sought among the dopings of 10¹⁷ to 10²¹ per cm³ that give the coefficient the carriers' own sign, and leave the Fermi level within 0.5 eV of the gap. At 300 and 600 K it is still rising at one of those limits. At 300, 600 and 900 K its coefficient is under 100 μV/K in size, so the carriers' own conduction of heat would leave a poor thermoelectric."]}, "run_times": {"this_property": ["r²SCAN single point, 2 runs (10 atoms): 8 s (4×4×4 k-mesh) and 16 s (5×5×5 k-mesh) on 4 vCPUs (Intel Xeon).", "r²SCAN single point with band energies, 2 runs (10 atoms, 4×4×4 k-mesh): 8 s (bands at 10 k-points) and 12 s (bands at 34 k-points) on 4 vCPUs (AMD EPYC).", "r²SCAN+SOC single point with band energies, 5 runs (10 atoms, 4×4×4 k-mesh): from 12 s (bands at 6 k-points) to 34 s (bands at 79 k-points) on 16 vCPUs (AMD EPYC), summing to 94 s.", "Gaussian-process model of a hybrid's correction to the bands, 3 runs: 1 s each on 4 vCPUs (AMD EPYC), summing to 3 s.", "HSE06+SOC single point with band energies, 2 runs (10 atoms, 12 k-points, light settings): 2.6 min (bands at 12 k-points) and 3.7 min (bands at 18 k-points) on 16 vCPUs (AMD EPYC).", "BoltzTraP2, band interpolation and Boltzmann transport (10 atoms, 6 bands, 92 irreducible k-points): 5 s on 4 vCPUs (AMD EPYC).", "BoltzTraP2, band interpolation and search for valleys (10 atoms, 6 bands, 92 irreducible k-points): 3 s on 4 vCPUs (AMD EPYC).", "Together these used 2.2 vCPU-hours."]}}